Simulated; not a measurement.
{"property": "core-level binding energies and their shifts (XPS)", "molecule": "GaMe2Cl", "molecule_name": "chlorodimethylgallium", "structure_from": "One conformer of a single free molecule, which r²SCAN+rVV10 in our DFT code relaxed from the learned potential OrbMol's. Some such vapours are largely dimers, and some of these compounds may never have been made.", "series": ["Core levels of compounds of Ga, as free molecules, changing the ligands", "Core levels of the compounds MMe2Cl, as free molecules, changing the central atom M"], "definition": "A binding energy is the energy that takes one electron out of that atom's core shell, with the other electrons relaxed and the nuclei held, as in the main line of an X-ray photoelectron spectrum (XPS). It counts from the vacuum level. A shift is this line less the other, so that a positive one is a higher binding energy. Its initial-state part is the change in the depth of the shell's Kohn–Sham level without a hole, and its final-state part is the rest, which is negative where the hole is better screened. Satellites, multiplets and vibrations are left out.", "method": "Plane-wave PAW DFT in VASP 6.6.1, in r²SCAN, HSE06, RPBE and PBEsol, all on that one structure, with a cutoff of 450 eV, real-space projectors, Gaussian smearing of 0.05 eV and a cube 15 Å wide, with the Coulomb kernel cut off. The PAW files are Ga_d, C, H and Cl_GW. Each energy is the difference of two self-consistent total energies, with and without the hole (ΔSCF). The hole is spherical and has no spin, and the rest of the core is frozen. The runs have no spin. The electron leaves the molecule. With a hole the bands' fillings are held, with few or no empty bands, so VASP's warnings of too few bands and of their order are expected. The energy is minimised until a step gains under 3 meV, or for at most 40 steps (twice, if those still gain over 30), in PBEsol from the ground state's orbitals, and then in each other functional from the last one's. That aims at the state which grows out of the ground state, though where the hole pulls an empty level down, electrons can drift into it. Charges are Bader's, from critic2, and count the hole's own. They're only a rough guide to a shift, since a hole makes its atom's basin swell, and the border between two atoms of one element moves easily.", "scale": "The calculation gives only differences, so each functional is made to match one measured line of each element, which no shift depends on: Ga 2p3/2 at 1116.4 eV from the Fermi level in gallium (as given by the X-Ray Data Booklet), with HSE06 made to match r²SCAN on GaMe3 gas instead; C 1s at 290.84 eV in CH4 gas (as given by Wang and Chong, 2025); Cl 2p3/2 at 207.39 eV in HCl gas (as given by Beach, 1985). ", "known_errors": "Our lab check was on free molecules. r²SCAN missed 90 measured shifts between two gases or two atoms of one by 0.14 eV on average, or 7% of their mean size (HSE06 by 0.16 eV, RPBE by 0.21 eV and PBEsol by 0.17 eV), and by 0.8 at most, and had the right sign in 86 of the 86 of 0.2 eV or more. That met our own marks. It didn't cover all of this molecule's elements. The scale of Ga is set in a metallic crystal, and carries over to other materials less well. On such scales r²SCAN's binding energies of gases were off from measurements by -0.1 to +0.1 eV for Sn, -1.2 to -0.3 eV for Ti, -1.1 to -0.3 eV for Cr, +0.3 to +0.4 eV for Fe and +0.2 to +0.9 eV for Co (at most 0.3%), and no other element was tested. A distance between such a line and another element's has that error too, and shifts between like compounds should be surer. On the molecules by which we chose the PAW files, r²SCAN's shifts differed on average from those of all-electron PySCF, whose whole core relaxes, by 0.04 eV for Ga (2%; 4 molecules; 0.29 eV in the final-state part alone), 0.05 eV for C (1%; 10 molecules; 0.03 eV in the final-state part alone) and 0.09 eV for Cl (3%; 7 molecules; 0.03 eV in the final-state part alone). A line also depends on its structure: bonds 0.02 Å shorter moved one molecule's Hf 4f by 0.22 eV.", "second_code": "PySCF repeated the shifts on the same structures, also with a spherical hole that has no spin, but always in the line's own shell, and with the whole core relaxed. Its r²SCAN has all electrons, scalar relativity (X2C), and Dyall's triple-zeta basis, with its core functions on the hole's atom. That missed 84 of our check's measured shifts by 0.14 eV on average, or 7%, where VASP's r²SCAN missed them by 0.13.", "lines": [{"line": "Ga 2p3/2", "atom": "Ga1", "which_is": "Ga bonded to 2 C and Cl", "atoms_like_it_with_itself": 1, "bond_lengths_ang": {"C": [1.94, 1.94], "Cl": [2.17]}, "binding_energy_eV": {"r²SCAN": 1124.21, "HSE06": 1124.25, "RPBE": 1124.02, "PBEsol": 1124.08}, "shifts": [{"from": "free GaMe3's Ga bonded to 3 C", "eV": {"r²SCAN": 1.05, "HSE06": 1.09, "RPBE": 1.01, "PBEsol": 1.01}, "initial-state_part_in_r²SCAN_eV": 0.98, "final-state_part_in_r²SCAN_eV": 0.07}], "that_shift_in_PySCF": {"eV": {"r²SCAN": 1.05}}, "in_r²SCAN": {"bader_charge_without_and_with_the_hole_e": [1.32, 1.6]}}, {"line": "C 1s", "atom": "C2", "which_is": "C bonded to 3 H and Ga", "atoms_like_it_with_itself": 2, "bond_lengths_ang": {"H": [1.09, 1.09, 1.09], "Ga": [1.94]}, "binding_energy_eV": {"r²SCAN": 290.23, "HSE06": 290.25, "RPBE": 290.19, "PBEsol": 290.31}, "shifts": [{"from": "free CH4's C bonded to 4 H", "eV": {"r²SCAN": -0.61, "HSE06": -0.59, "RPBE": -0.65, "PBEsol": -0.53}, "initial-state_part_in_r²SCAN_eV": 0.48, "final-state_part_in_r²SCAN_eV": -1.09}], "that_shift_in_PySCF": {"eV": {"r²SCAN": -0.62}}, "in_r²SCAN": {"bader_charge_without_and_with_the_hole_e": [-0.34, -1.22]}}, {"line": "Cl 2p3/2", "atom": "Cl3", "which_is": "Cl bonded to Ga", "atoms_like_it_with_itself": 1, "bond_lengths_ang": {"Ga": [2.17]}, "binding_energy_eV": {"r²SCAN": 204.83, "HSE06": 204.82, "RPBE": 204.78, "PBEsol": 204.89}, "shifts": [{"from": "free HCl's Cl bonded to H", "eV": {"r²SCAN": -2.56, "HSE06": -2.57, "RPBE": -2.61, "PBEsol": -2.5}, "initial-state_part_in_r²SCAN_eV": -1.28, "final-state_part_in_r²SCAN_eV": -1.28}], "that_shift_in_PySCF": {"eV": {"r²SCAN": -2.53}}, "in_r²SCAN": {"bader_charge_without_and_with_the_hole_e": [-0.63, 0.11]}}], "agreement_of_the_functionals": {"shifts_whose_sign_they_agree_on": 3, "shifts_whose_sign_they_disagree_on": 0, "their_mean_span": "0.10 eV, or 7% of the shifts' mean size"}, "structure": {"about": "In Å. The atoms with lines are numbered.", "atoms": ["Ga1 0.00 0.00 0.00", "C2 0.20 -0.67 1.81", "Cl3 -0.94 1.95 -0.09", "C 0.47 -0.70 -1.75", "H -0.42 -0.72 -2.38", "H 1.19 -0.03 -2.22", "H 0.89 -1.70 -1.69", "H 0.65 -1.66 1.83", "H -0.78 -0.71 2.29", "H 0.82 0.01 2.38"]}, "run_times": ["a molecule's ground state and core hole in PySCF, in r²SCAN, 3 runs (10 atoms): 79 to 102 s each on 16 vCPUs (AMD EPYC, Intel Xeon)."]}